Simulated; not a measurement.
{"formula": "AgAlS2", "space_group": "P3m1", "property": "lattice thermal conductivity", "of": {"temperature_K": 300}, "method": {"name": "the phonons' Boltzmann equation by relaxation times, with three-phonon and isotope scattering, and wave-like tunnelling between branches, on forces from r²SCAN", "program": "The DFT code and phono3py 4.13, with our own scripts for the force constants", "known_error": "In our tests near 300 K, some in PBEsol, crystals that were too anharmonic for this method or had imaginary modes came out at 0.3 to 4 times the measured value."}, "notes": ["Wavevectors q are in the reciprocal axes of the conventional cell.", "The remaining notes are on the crystal's structure and ground state.", "The measured crystal that matches it was made under high pressure, and may be only metastable at normal pressure.", "A real form can lie above another if it is made at high pressure or temperature. DFT can also misrank two forms, as r²SCAN puts rutile above anatase, and hcp Co above bcc.", "r²SCAN puts Cu's and Ag's filled d levels too high, so such a compound's gap is typically 0.6 to 1.1 eV too narrow, and can close."], "caution": "Some of these results are doubtful; see the notes after them.", "structure": {"cell": {"a": 3.517, "c": 6.852}, "sites": [["Ag", "1a", 0, 0, 0], ["Al", "1b", "1/3", "2/3", 0.4652], ["S", "1a", 0, 0, 0.6462], ["S", "1c", "2/3", "1/3", 0.2614]], "relaxed_in": "r²SCAN", "starting_structure": "a measured one from the Crystallography Open Database"}, "values": {"conductivity_W_per_m_K": null}, "ground_state": {"method": "r²SCAN", "program": "dft", "energy_above_hull_meV_per_atom": 74, "magnetic_order": "none"}, "notes_on_the_results": {"notes": ["The conductivity isn't settled, since the fitted force constants give imaginary phonons, among them one of 9i cm⁻¹ at H (in the Brillouin zone of P3m1), moving the atoms mostly perpendicular to c, with 100% of its kinetic energy on Ag, which may be the fit's error or a real instability.", "With the imaginary modes simply left out, phono3py gives 0.81 W/(m K) at 300 K, as a mean over directions, with principal values from 0.63 to 0.90. That is by relaxation times and tunnelling, and without four-phonon scattering. It may be far off, and counts as no value. In our test in DFT, five real crystals with modes of up to 110i cm⁻¹ came out at 0.3 to 1.9 times their measured conductivities.", "Its harmonic spectrum, by frozen waves, leaves it unsettled whether any mode is imaginary. The lowest came out at 7i cm⁻¹ at q = (2/5, 1/5, 2/5).", "The remaining notes are on the crystal's structure and ground state.", "The crystal lies 74 meV per atom above another structure of this formula, a measured one (COD 1509153) in space group I-42d."]}, "run_times": {"this_property": ["Drawing of randomly displaced supercells: 1 s on 4 vCPUs (AMD EPYC).", "r²SCAN single point, 144 runs: from 7 s (16 atoms, 20 k-points) to 34 s (28 atoms, 15 k-points) on 4 vCPUs, summing to 35 min.", "r²SCAN single point, 10 runs (32 atoms): from 9 s (18 k-points) to 19 s (36 k-points) on 16 vCPUs (AMD EPYC), summing to 1.9 min.", "r²SCAN DFPT permittivity and Born charges with their ground state (4 atoms, 243 k-points, further k-points of its own for the field's response): 40 s on 4 vCPUs (AMD EPYC).", "phono3py, harmonic phonons, after a fit of force constants to given forces (4 atoms, 3,971 q-points): 13 s on 16 vCPUs (AMD EPYC).", "phono3py, phonon Boltzmann transport by relaxation times with three-phonon scattering, after a fit of force constants to given forces (4 atoms, 3,971 q-points): 6.0 min on 16 vCPUs (AMD EPYC).", "Together these used 4.5 vCPU-hours."]}}